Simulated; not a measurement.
{"formula": "C6H14ClEuN10O7", "space_group": "P-1", "property": "relaxed structure and formation energy", "method": {"name": "r²SCAN+rVV10", "program": "dft", "known_error": "On molecular and organic crystals with hydrogen in our tests, none with a Hubbard U, it put 14 formation energies 0.1 eV per atom below their measured enthalpies, and made volumes 5% too small, on average. Its competing phases and elements may have used any of our builds. Put on one zero, their energies agreed within 0.13 meV per atom in nine of ten, but about one magnetic run in fifty ended in another state."}, "notes": ["The hull is built from a list of measured and predicted phases of these elements, in the same method. Most of those were relaxed by a learned potential and then loosely by DFT, which in a few left the potential's cell as it was.", "The formation energy leaves out zero-point energy, which matters with so much hydrogen, and in our tests those of compounds rich in N–H bonds lay 0.06 to 0.19 eV per atom below their measured enthalpies.", "An organic compound can lie far above the hull and still keep, since its bonds change only over high barriers.", "The groups are judged by their atoms' distances, and leave out bonds to metals.", "A label such as C1 counts that element's sites, in the structure's order.", "Our list of phases has no other structure of this formula, so none was compared.", "r²SCAN puts Eu's filled 4f levels too high, which narrows the gap of a compound of divalent Eu or closes it, and its volume can be 5% too small. It also binds trivalent Eu too weakly, by about 0.6 eV for each Eu atom beyond its usual error, in our test against measurement.", "Beside the open 4f shell of trivalent Ce, Eu or Yb, the gap in r²SCAN+rVV10 usually opens at the 4f levels, and was 4 to 8 times too narrow in our tests on five oxides.", "r²SCAN+rVV10 can choose the wrong magnetic order, or give one to a crystal that really has none."], "caution": "Some of these results are doubtful; see the notes after them.", "values": {"formation_energy_eV_per_atom": -0.623, "energy_above_hull_meV_per_atom": 187, "cohesive_energy_eV_per_atom": 4.48, "band_gap_eV": 0.18, "gap_is_direct": true, "least_direct_gap_eV": 0.18, "density_g_per_cm3": 2.27, "volume_Å3_per_atom": 9.84, "magnetic_order": "antiferromagnetic", "kind_of_order_is_decided_in_this_method": true, "net_moment_μB_per_formula_unit": 0.0, "covalent_groups_of_non_metals_per_formula_unit": {"C3H4N5O2": 2, "H2O": 3}, "dimensions_of_bonding": 1, "is_polar": false, "nearest_neighbours_Å": {"O–H": 0.97, "N–H": 1.01, "C–H": 1.09, "C–O": 1.25, "N–N": 1.28, "C–N": 1.33, "H–Cl": 2.15, "Eu–O": 2.38}, "neighbours": {"Eu": "8 O at 2.38 to 2.78 Å and 1 N at 2.56 Å [1 more N at 3.32 Å]", "C1 and C3": "2 O at 1.25 to 1.26 Å (123 to 128° apart) and 1 C at 1.52 to 1.53 Å", "C2 and C5": "2 H at 1.09 Å (108 to 109° apart), 1 N at 1.44 Å and 1 C at 1.52 to 1.53 Å (N–C–C 111 to 113°)", "C4 and C6": "3 N at 1.33 to 1.35 Å", "O1": "1 C at 1.26 Å and 2 Eu at 2.38 and 2.78 Å", "O2, O6 and O7": "2 H at 0.97 to 0.99 Å (105 to 108° apart) and 1 Eu at 2.45 to 2.50 Å", "O3, O4 and O5": "1 C at 1.25 Å and 1 Eu at 2.38 to 2.45 Å", "N1, N5, N6 and N8": "2 N at 1.28 to 1.36 Å (106 to 112° apart)", "N2 and N10": "2 H at 1.01 Å (116 to 118° apart) and 1 C at 1.34 to 1.35 Å", "N3 and N7": "1 N at 1.35 Å and 2 C at 1.35 to 1.44 Å", "N4": "1 C at 1.33 Å, 1 N at 1.36 Å (C–N–N 106°) and 1 Eu at 2.56 Å", "N9": "1 C at 1.33 Å and 1 N at 1.35 Å (C–N–N 105°)", "H1, H4, H9 and H11": "1 C at 1.09 Å", "H2, H3 and H7": "1 O at 0.98 Å, facing 1 Cl at 2.15 to 2.16 Å (O–H···Cl 168 to 173°)", "H5": "1 N at 1.01 Å, facing 1 O at 2.01 Å (N–H···O 144°)", "H6 and H12": "1 N at 1.01 Å, facing 1 Cl at 2.47 to 2.48 Å (N–H···Cl 144 to 171°)", "H8 and H10": "1 O at 0.98 to 0.99 Å, facing 1 N at 1.78 to 1.82 Å (O–H···N 156 to 170°)", "H13": "1 O at 0.97 Å, facing 1 O at 2.09 Å (O–H···O 145°)", "H14": "1 N at 1.01 Å, facing 1 N at 2.29 Å (N–H···N 156°)", "Cl": "3 H (1 at 2.15 and 2 at 2.16 Å)"}, "shortest_distances_of_other_pairs_Å": {"Eu–C": 2.94}, "lowest_mixture_of_other_formulas": [{"formula": "NH4CH2O2N", "space_group": "Ibam", "share_of_atoms": 0.353, "formation_energy_eV_per_atom": -0.731, "structure_is_from": "the Materials Project"}, {"formula": "N2", "space_group": "P4_2/mnm", "share_of_atoms": 0.154, "formation_energy_eV_per_atom": -0.047, "structure_is_from": "the Materials Project"}, {"formula": "NH4Cl", "space_group": "P-43m", "share_of_atoms": 0.154, "formation_energy_eV_per_atom": -0.706, "structure_is_from": "the Materials Project"}, {"formula": "EuCO3", "space_group": "Pnma", "share_of_atoms": 0.128, "formation_energy_eV_per_atom": -2.442, "structure_is_from": "the Materials Project"}, {"formula": "NH4HCO3", "space_group": "Pccn", "share_of_atoms": 0.128, "formation_energy_eV_per_atom": -0.965, "structure_is_from": "the Materials Project"}, {"formula": "C", "share_of_atoms": 0.083}], "energy_above_that_mixture_meV_per_atom": 187}, "measured": ["The calculation began from the structure of COD 4502253 (Li et al., Crystal Growth & Design, 2010, doi:10.1021/cg900807t).", "Measured: volume 10.43 Å³/atom (291 K, diffraction)."], "structure": {"cell": {"a": 9.077, "b": 10.039, "c": 9.875, "alpha": 61.51, "beta": 76.56, "gamma": 86.47}, "sites": [["Eu", "2i", 0.1516, 0.1177, 0.0344], ["C", "2i", 0.0841, 0.2303, 0.722], ["C", "2i", 0.1074, 0.2738, 0.5478], ["C", "2i", 0.2273, 0.84, 0.9235], ["C", "2i", 0.2486, 0.5204, 0.8998], ["C", "2i", 0.3604, 0.7467, 0.8997], ["C", "2i", 0.3652, 0.4093, 0.4256], ["O", "2i", 0.0011, 0.1128, 0.8217], ["O", "2i", 0.0604, 0.1096, 0.2926], ["O", "2i", 0.0968, 0.7913, 0.9402], ["O", "2i", 0.1535, 0.3067, 0.76], ["O", "2i", 0.2635, 0.9602, 0.9203], ["O", "2i", 0.3168, 0.9446, 0.2087], ["O", "2i", 0.4185, 0.1938, 0.9], ["N", "2i", 0.1663, 0.5463, 0.3874], ["N", "2i", 0.2161, 0.5877, 0.7559], ["N", "2i", 0.2125, 0.4033, 0.4485], ["N", "2i", 0.2293, 0.3731, 0.0046], ["N", "2i", 0.2876, 0.3556, 0.1263], ["N", "2i", 0.287, 0.6335, 0.3298], ["N", "2i", 0.3167, 0.5895, 0.9591], ["N", "2i", 0.3383, 0.483, 0.1019], ["N", "2i", 0.4132, 0.5551, 0.3508], ["N", "2i", 0.4495, 0.2884, 0.4741], ["H", "2i", -0.0005, 0.2993, 0.5132], ["H", "2i", 0.0459, 0.9195, 0.6512], ["H", "2i", 0.1228, 0.0698, 0.3705], ["H", "2i", 0.1518, 0.1773, 0.5319], ["H", "2i", 0.1615, 0.5179, 0.7333], ["H", "2i", 0.1873, 0.6973, 0.7126], ["H", "2i", 0.321, 0.9533, 0.3024], ["H", "2i", 0.2944, 0.8348, 0.2494], ["H", "2i", 0.4125, 0.7985, 0.7729], ["H", "2i", 0.4517, 0.292, 0.8046], ["H", "2i", 0.4445, 0.7509, 0.9605], ["H", "2i", 0.4077, 0.1867, 0.4964], ["H", "2i", 0.4717, 0.1178, 0.8763], ["H", "2i", 0.437, 0.6904, 0.5681], ["Cl", "2i", 0.2802, 0.9624, 0.5211]], "relaxed_in": "r²SCAN+rVV10", "before_relaxation": {"source": "a measured one from the Crystallography Open Database", "space_group": "P-1", "cell": {"a": 9.321, "b": 10.141, "c": 10.197, "alpha": 60.34, "beta": 76.87, "gamma": 86.75}, "sites": [["Eu", "2i", 0.1461, 0.1121, 0.0367], ["C", "2i", 0.0963, 0.2293, 0.7248], ["C", "2i", 0.1151, 0.2744, 0.5563], ["C", "2i", 0.2159, 0.8256, 0.9462], ["C", "2i", 0.2417, 0.513, 0.9107], ["C", "2i", 0.3448, 0.737, 0.9138], ["C", "2i", 0.3683, 0.4076, 0.4237], ["O", "2i", 0.0194, 0.1077, 0.826], ["O", "2i", 0.0551, 0.0909, 0.2932], ["O", "2i", 0.0892, 0.7838, 0.9567], ["O", "2i", 0.1625, 0.3037, 0.7613], ["O", "2i", 0.2556, 0.9386, 0.9526], ["O", "2i", 0.3077, 0.9511, 0.2128], ["O", "2i", 0.4041, 0.188, 0.8987], ["N", "2i", 0.1766, 0.5456, 0.3971], ["N", "2i", 0.2049, 0.583, 0.7741], ["N", "2i", 0.2206, 0.4053, 0.4561], ["N", "2i", 0.2252, 0.3624, 0.0097], ["N", "2i", 0.2841, 0.344, 0.1281], ["N", "2i", 0.2978, 0.6325, 0.3351], ["N", "2i", 0.3022, 0.5785, 0.9694], ["N", "2i", 0.3276, 0.4714, 0.1096], ["N", "2i", 0.4195, 0.5508, 0.3464], ["N", "2i", 0.446, 0.2836, 0.4698], ["H", "2i", 0.0205, 0.299, 0.5282], ["H", "2i", 0.0488, 0.8946, 0.6916], ["H", "2i", 0.1058, 0.167, 0.299], ["H", "2i", 0.1493, 0.1895, 0.5416], ["H", "2i", 0.1746, 0.5418, 0.7235], ["H", "2i", 0.2135, 0.6852, 0.7247], ["H", "2i", 0.2673, 0.9371, 0.3145], ["H", "2i", 0.3111, 0.8541, 0.2174], ["H", "2i", 0.3867, 0.785, 0.8016], ["H", "2i", 0.4089, 0.2575, 0.7909], ["H", "2i", 0.4221, 0.7397, 0.9612], ["H", "2i", 0.4226, 0.2277, 0.4315], ["H", "2i", 0.4551, 0.0994, 0.9096], ["H", "2i", 0.458, 0.6884, 0.5654], ["Cl", "2i", 0.3081, 0.9475, 0.516]]}}, "notes_on_the_results": {"notes": ["DFT reaches this structure both by itself and after a learned potential has taken the relaxation's first steps. No distortion of lower symmetry was looked for, except any that an order of spins or orbitals brings, so the crystal may be unstable against one.", "Its volume ends 6% smaller than in the measured structure from which it began. The calculation leaves out thermal and zero-point expansion.", "Through its 8 O and 1 N, Eu shares an edge with 1 Eu. That count leaves out C and Cl.", "The strongest bonds, judged by their lengths, form chains and single Cl atoms, and the shortest contact between those is N–H at 1.78 Å. That joins two of one kind of part, and not parts of different kinds. Between atoms other than H it is O–N at 2.75 Å.", "The formation energy is relative to distorted bcc Eu (antiferromagnetic in r²SCAN+rVV10), graphite, O₂ molecules, N₂ molecules, H₂ molecules and Cl₂ molecules.", "Its Eu has a moment of about 6 μB, which marks it as trivalent, or nearly so. The real trivalent ion has no moment in its ground state, since its orbital moment, which is left out here, cancels its spin. r²SCAN+rVV10 also puts its one empty majority-spin 4f level at or just above the Fermi level, which closes any real gap or makes it far too narrow.", "The band gap is direct, at the zone-boundary point k = (0, 0.5, 0). The conduction bands are as low at the zone-boundary point k = (0, 0.5, 0.5), to within 0.01 eV. Here k is in the reciprocal axes of the conventional cell."]}, "run_times": {"relaxation_and_ground_state": ["The learned potential PET-OMat, first guess at the structure, which DFT may not use (78 atoms): 95 s on 4 vCPUs (AMD EPYC).", "r²SCAN+rVV10 single point, 26 runs (spin-polarised): from 28 s (78 atoms, 36 k-points, light settings) to 1.9 min (78 atoms, 4×4×4 k-mesh) on 16 vCPUs (AMD EPYC), summing to 21 min.", "r²SCAN+rVV10 relaxation, 5 runs (78 atoms, spin-polarised): from 59 s (36 k-points, 2 steps) to 7.0 min (60 k-points, 16 steps) on 16 vCPUs (AMD EPYC), summing to 15 min.", "r²SCAN+rVV10 single point with band energies, 2 runs (78 atoms, 60 k-points, spin-polarised): 2.9 min (bands at 45 k-points) and 5.0 min (bands at 125 k-points) on 16 vCPUs (AMD EPYC).", "Together these used 12 vCPU-hours."]}}